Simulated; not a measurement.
{"property": "core-level binding energies and their shifts (XPS)", "surface": "bare Mo(110)", "species": "MoCl5 (molybdenum pentachloride), after a reaction on the surface. It is split into ClMo (bonded to the surface's Mo) and 4 × Cl (bonded to the surface's Mo). Within the adsorbate 4 Mo–Cl bonds opened.", "structure_from": "r²SCAN+rVV10 in our DFT code relaxed it, after a search with a learned potential. That search was for the whole adsorbate and met this product on the way, so other products may lie lower, and the barrier to it wasn't calculated. In that functional it lies at -8.87 eV from the clean slab and the free adsorbate.", "series": ["Core levels of the products of the adsorption of compounds of Mo on bare Mo(110), changing the ligands", "Core levels of the products of the adsorption of the compounds MCl5 on bare Mo(110), changing the central atom M", "Core levels of the products of the adsorption of MoCl5 on the close-packed faces of bare metals, changing the metal", "Core levels of the products of the adsorption of MoCl5 on the metals, nitrides and oxides that meet in selective deposition, changing the surface"], "slab": "The slab was cut from the bulk crystal, with 4 atomic layers. The lowest 2 are held at the bulk's places. Here its cell has 65 Mo and 5 Cl in all, on 1.12 nm², which makes 0.89 of the added species per nm².", "definition": "A binding energy is the energy that takes one electron out of that atom's core shell, with the other electrons relaxed and the nuclei held, as in the main line of an X-ray photoelectron spectrum (XPS). It counts from the Fermi level. For a shift from a gas, the clean face's work function is added. A shift is this line less the other, so that a positive one is a higher binding energy. Its initial-state part is the change in the depth of the shell's Kohn–Sham level without a hole, and its final-state part is the rest, which is negative where the hole is better screened. Satellites, multiplets and vibrations are left out.", "method": "Plane-wave PAW DFT in VASP 6.6.1, in r²SCAN, RPBE and PBEsol, all on that one structure, with a cutoff of 450 eV, real-space projectors, Gaussian smearing of 0.15 eV, a Γ-centred 3×3 mesh, and the Coulomb kernel cut off across the vacuum. The PAW files are Mo_sv and Cl_GW. Each energy is the difference of two self-consistent total energies, with and without the hole (ΔSCF). The hole is spherical and has no spin, and the rest of the core is frozen. The runs have no spin. The electron goes to the Fermi level. Our own classical correction, for a charge and its mirror image with the calculated dipole, takes out the repulsion of the hole's periodic images. Charges are Bader's, from critic2, and count the hole's own. They're only a rough guide to a shift, since a hole makes its atom's basin swell, and the border between two atoms of one element moves easily. So a species' gain of Bader electrons overstates what the hole draws from the slab, most of all where its atom is bonded to the surface. A bond here is a distance within about 0.4 Å of the sum of two covalent radii.", "scale": "The calculation gives only differences, so each functional is made to match one measured line of each element, which no shift depends on: Mo 3d5/2 at 227.9 eV from the Fermi level in molybdenum (as given by the X-Ray Data Booklet); Cl 2p3/2 at 207.39 eV in HCl gas (as given by Beach, 1985).", "known_errors": "Our lab check was on faces of metals, clean and with atoms or small molecules. r²SCAN missed 19 measured shifts of the substrate's own top atoms by 0.07 eV on average, or 20% of their mean size (RPBE by 0.06 eV and PBEsol by 0.06 eV), and by 0.1 at most, and had the right sign in 15 of the 15 of 0.2 eV or more. It missed 34 binding energies by 0.20 eV on average, or 0.05% (RPBE by 0.26 eV and PBEsol by 0.27 eV), and by 0.7 at most. In a change of those from one species or surface to another it missed by 0.29 eV, or 23% of the changes' mean size. That met our own marks. It had no case like this one, with such a species on this sort of substrate, so these values' errors may be larger. A transition metal's own line in a compound is less sure: r²SCAN missed 6 measured shifts of Ti, Cr, Fe and Co between gases by 0.45 eV on average, or 18% (HSE06 by 0.30 eV). On the molecules by which we chose the PAW files, r²SCAN's shifts differed on average from those of all-electron PySCF, whose whole core relaxes, by 0.17 eV for Mo (3%; 4 molecules; 0.04 eV in the final-state part alone) and 0.09 eV for Cl (3%; 7 molecules; 0.03 eV in the final-state part alone). In tests on Al, Cu or Ru, a line moved by 0.02 eV on average and 0.07 at most with the holes twice as far apart, at the same coverage (6 holes, in PBEsol); by 0.01 eV on average and 0.02 at most with a finer k-mesh (6 holes, in PBEsol); by 0.04 eV on average and 0.14 at most with a cutoff of 600 eV and exact projectors (6 holes, in r²SCAN). At the top of a tall species the holes' distance moved one by 0.11 eV. No thicker slab of a metal was tested. No shift of a surface species from a free molecule was checked against measurements, and such a one also has the error of the face's vacuum level. The lines are for this coverage, and include the field of the species in the other cells. In three PBEsol tests outside metals, a quarter of the coverage moved a line by 0.14 to 0.37 eV, or 14 to 27% of the species' change to the vacuum level. A line also depends on its structure: bonds 0.02 Å shorter moved one molecule's Hf 4f by 0.22 eV.", "substrate": {"about": "Its own lines are of a hole in a supercell of 64 atoms of the bulk crystal, at the slab's calculated lattice. The scales' crystals have lattices of their own, so even a pure metal's line can differ a little from the one that sets its scale.", "binding_energy_eV": {"Mo 3d5/2": {"r²SCAN": 227.9, "RPBE": 227.9, "PBEsol": 227.9}}, "clean_face's_work_function_eV": {"r²SCAN": 4.63, "RPBE": 4.45, "PBEsol": 4.74}, "work_function_with_the_species_in_r²SCAN_eV": 5.12}, "lines": [{"line": "Mo 3d5/2", "atom": "Mo1", "which_is": "Mo in ClMo, bonded to Cl, and to 4 Mo of the surface", "atoms_like_it_with_itself": 1, "bond_lengths_ang": {"Cl": [2.31], "surface Mo": [2.44, 2.44, 2.7, 2.7]}, "height_over_the_clean_face's_outermost_heavy_atom_ang": 1.8, "binding_energy_eV": {"r²SCAN": 227.36, "RPBE": 227.34, "PBEsol": 227.35}, "shifts": [{"from": "the substrate's own line", "eV": {"r²SCAN": -0.53, "RPBE": -0.55, "PBEsol": -0.55}, "initial-state_part_in_r²SCAN_eV": -0.4, "final-state_part_in_r²SCAN_eV": -0.13}, {"from": "free Mo(CO)6's Mo bonded to 6 C", "eV": {"r²SCAN": -2.85, "RPBE": -2.92, "PBEsol": -2.7}, "initial-state_part_in_r²SCAN_eV": 0.2, "final-state_part_in_r²SCAN_eV": -3.05}], "in_r²SCAN": {"bader_charge_without_and_with_the_hole_e": [0.49, 0.08], "species'_gain_of_bader_electrons_with_the_hole": 1.35, "correction_for_the_hole's_images_already_included_eV": 0.0}}, {"line": "Cl 2p3/2", "atom": "Cl2", "which_is": "Cl, bonded to 3 Mo of the surface", "atoms_like_it_with_itself": 4, "bond_lengths_ang": {"surface Mo": [2.47, 2.53, 2.59]}, "height_over_the_clean_face's_outermost_heavy_atom_ang": 2.0, "binding_energy_eV": {"r²SCAN": 199.36, "RPBE": 199.39, "PBEsol": 199.45}, "shifts": [{"from": "free HCl's Cl bonded to H", "eV": {"r²SCAN": -3.4, "RPBE": -3.55, "PBEsol": -3.2}, "initial-state_part_in_r²SCAN_eV": 0.93, "final-state_part_in_r²SCAN_eV": -4.33}], "in_r²SCAN": {"bader_charge_without_and_with_the_hole_e": [-0.61, -0.1], "species'_gain_of_bader_electrons_with_the_hole": 0.6, "correction_for_the_hole's_images_already_included_eV": 0.0}}, {"line": "Cl 2p3/2", "atom": "Cl3", "which_is": "Cl in ClMo, bonded to Mo", "atoms_like_it_with_itself": 1, "bond_lengths_ang": {"Mo": [2.31]}, "height_over_the_clean_face's_outermost_heavy_atom_ang": 4.1, "doubt": "The hole draws much of an electron from the slab, although it lies over 4 Å above the surface. That state may be weak in a spectrum, whose main line would then lie higher.", "binding_energy_eV": {"r²SCAN": 197.9, "RPBE": 197.96, "PBEsol": 197.98}, "shifts": [{"from": "free HCl's Cl bonded to H", "eV": {"r²SCAN": -4.85, "RPBE": -4.98, "PBEsol": -4.67}, "initial-state_part_in_r²SCAN_eV": -1.12, "final-state_part_in_r²SCAN_eV": -3.73}], "in_r²SCAN": {"bader_charge_without_and_with_the_hole_e": [-0.6, 0.01], "species'_gain_of_bader_electrons_with_the_hole": 0.89, "correction_for_the_hole's_images_already_included_eV": -0.11}}, {"line": "Mo 3d5/2", "atom": "Mo4", "which_is": "surface Mo bonded to 10 Mo, and to 2 Cl and Mo of the species", "atoms_like_it_with_itself": 2, "bond_lengths_ang": {"Mo": "2.72 to 3.27", "species Cl": [2.59, 2.59], "species Mo": [2.7]}, "height_over_the_clean_face's_outermost_heavy_atom_ang": 0.3, "binding_energy_eV": {"r²SCAN": 227.88, "RPBE": 227.86, "PBEsol": 227.87}, "shifts": [{"from": "the substrate's own line", "eV": {"r²SCAN": -0.01, "RPBE": -0.04, "PBEsol": -0.02}, "initial-state_part_in_r²SCAN_eV": 0.18, "final-state_part_in_r²SCAN_eV": -0.19}], "in_r²SCAN": {"bader_charge_without_and_with_the_hole_e": [0.35, -0.08], "correction_for_the_hole's_images_already_included_eV": 0.0}}, {"line": "Mo 3d5/2", "atom": "Mo5", "which_is": "surface Mo bonded to 10 Mo, and to Mo of the species", "atoms_like_it_with_itself": 2, "bond_lengths_ang": {"Mo": "2.66 to 3.16", "species Mo": [2.44]}, "height_over_the_clean_face's_outermost_heavy_atom_ang": 0.0, "binding_energy_eV": {"r²SCAN": 227.5, "RPBE": 227.51, "PBEsol": 227.5}, "shifts": [{"from": "the substrate's own line", "eV": {"r²SCAN": -0.39, "RPBE": -0.39, "PBEsol": -0.39}, "initial-state_part_in_r²SCAN_eV": -0.43, "final-state_part_in_r²SCAN_eV": 0.04}], "in_r²SCAN": {"bader_charge_without_and_with_the_hole_e": [0.0, -0.47], "correction_for_the_hole's_images_already_included_eV": 0.0}}, {"line": "Mo 3d5/2", "atom": "Mo6", "which_is": "surface Mo bonded to 10 Mo, and to Cl of the species", "atoms_like_it_with_itself": 8, "bond_lengths_ang": {"Mo": "2.62 to 3.17", "species Cl": [2.47]}, "height_over_the_clean_face's_outermost_heavy_atom_ang": 0.0, "binding_energy_eV": {"r²SCAN": 227.63, "RPBE": 227.63, "PBEsol": 227.63}, "shifts": [{"from": "the substrate's own line", "eV": {"r²SCAN": -0.27, "RPBE": -0.27, "PBEsol": -0.26}, "initial-state_part_in_r²SCAN_eV": -0.16, "final-state_part_in_r²SCAN_eV": -0.11}], "in_r²SCAN": {"bader_charge_without_and_with_the_hole_e": [0.16, -0.28], "range_of_the_like_atoms'_initial-state_shifts_from_this_one_eV": [0.0, 0.23], "correction_for_the_hole's_images_already_included_eV": 0.0}}], "agreement_of_the_functionals": {"shifts_whose_sign_they_agree_on": 6, "shifts_whose_sign_they_disagree_on": 0, "other_shifts_within_0.1_eV_of_zero_in_one_or_more": 1, "their_mean_span": "0.13 eV, or 8% of the shifts' mean size"}, "clean_face's_top_atoms'_binding_energies_in_r²SCAN_eV": ["Mo bonded to 10 Mo, 0.0 Å deep: 227.71", "Mo bonded to 14 Mo, 2.1 Å deep: 228.03"], "structure": {"about": "In Å, with z along the outward normal. The atoms with lines are numbered, and the rest of the species and the slab's nearest atoms follow.", "cell_ang": [[10.891, 0.0, 0.0], [-3.63, 10.268, 0.0], [0.0, 0.0, 21.0]], "atoms": ["Mo1 0.00 0.00 0.00", "Cl2 -3.53 0.39 0.13", "Cl3 0.00 0.00 2.31", "Mo4 -1.79 1.27 -1.57", "Mo5 -0.91 -1.29 -1.86", "Mo6 2.83 -3.92 -1.85", "Cl -1.55 3.20 0.13", "Cl 3.53 -0.39 0.13", "Cl 1.55 -3.20 0.13", "Mo 0.91 1.29 -1.86", "Mo 4.65 -1.36 -1.85", "Mo -4.64 1.36 -1.85", "Mo -2.83 3.93 -1.85", "Mo -0.01 3.83 -1.78", "Mo 3.61 1.27 -1.78", "Mo -3.61 -1.27 -1.78", "Mo 0.01 -3.82 -1.78", "Mo 1.79 -1.27 -1.57", "Mo 3.62 -2.56 -3.93", "Mo 5.45 -3.85 -1.84", "Mo 1.82 -5.13 -3.95", "Mo 0.00 0.00 -3.99", "Mo -1.83 -2.59 -4.00", "Mo -0.90 2.58 -3.96", "Mo -2.73 -0.01 -3.96", "Mo 4.56 -5.13 -4.01", "Mo 0.90 -2.58 -3.96", "Mo -2.70 -3.81 -1.89", "Mo -3.62 2.56 -3.93"]}, "run_times": ["the ground state of a slab in VASP, in PBEsol and then RPBE and then r²SCAN (70 atoms): 5,577 s on 16 vCPUs (Intel Xeon).", "a core hole of a slab in VASP, in PBEsol and then RPBE and then r²SCAN, 6 runs (70 atoms): 2,556 to 4,387 s each on 16 vCPUs (AMD EPYC, Intel Xeon)."]}